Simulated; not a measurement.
{"series": "A metal's adatom takes a ligand from the terrace and desorbs (the metal and its face: Al on RuAl(110); the atoms of that element that it already has: 0; its other ligands, which are O atoms: 0; the atoms of that element on the cell's terrace: 1)", "what_changes": "the element that it takes", "about": "These values are gathered from the members' own records, and the series may have further members that aren't given here. A pair of members is compared in the methods that have both. The methods disagree on it if two put it in opposite orders, each by more than any stated margin, and it's otherwise too close to tell if one is within that margin. Signs are counted likewise. A percentage is null where the mean size is within the margin. Agreement between methods doesn't show that they're right.", "quantities": [{"quantity": "the barrier to the ligand's uptake, from the lowest earlier minimum, in eV", "methods_and_checks": ["Plane-wave PAW DFT on slabs in the DFT code, with no zero-point terms. A learned potential proposed the structures, r²SCAN+rVV10 converged them, and any other method is a single point on those. This sort of step hasn't been checked against measurements. In a related check of 14 measured bonds of H, O, Cl and I atoms to metals, r²SCAN+rVV10 overbound by a mean 12% (28% in the four with a halogen), where RPBE erred by 5%. RPBE has no dispersion term, so can put a state that dispersion binds, as it does a large adsorbed molecule, far too high. The methods' agreement is therefore also counted without it. Each member's path starts from just one arrangement. So a difference of several tenths of an eV, or as much as a barrier itself, may only reflect the side from which the ligand comes, or a missed path."], "members": [{"member": "Cl", "note": "Its own record lists a doubt.", "r²SCAN+rVV10": 0.47, "rev-vdW-DF2": 0.42, "RPBE": 0.28}, {"member": "Br", "note": "Its own record lists a doubt.", "r²SCAN+rVV10": 0.55, "rev-vdW-DF2": 0.52, "RPBE": 0.34}], "agreement": {"margin": 0.03, "all methods but RPBE": {"on_each_member's_sign": {"agree": 2, "disagree": 0}, "on_each_pair's_order": {"agree": 1, "disagree": 0}}, "all methods": {"on_each_member's_sign": {"agree": 2, "disagree": 0}, "on_each_pair's_order": {"agree": 1, "disagree": 0}}, "rev-vdW-DF2 against r²SCAN+rVV10": {"on_each_member's_sign": {"agree": 2, "disagree": 0}, "on_each_pair's_order": {"agree": 1, "disagree": 0}, "mean_difference": -0.04, "mean_absolute_difference_as_percent_of_the_mean_size": 7.8, "mean_absolute_difference_in_changes_between_members_as_percent_of_their_mean_size": 25.0}, "RPBE against r²SCAN+rVV10": {"on_each_member's_sign": {"agree": 2, "disagree": 0}, "on_each_pair's_order": {"agree": 1, "disagree": 0}, "mean_difference": -0.2, "mean_absolute_difference_as_percent_of_the_mean_size": 39.2, "mean_absolute_difference_in_changes_between_members_as_percent_of_their_mean_size": 25.0}}}, {"quantity": "the reaction energy of the ligand's uptake, to the lowest adsorbed product found, in eV", "methods_and_checks": ["Plane-wave PAW DFT on slabs in the DFT code, with no zero-point terms. A learned potential proposed the structures, r²SCAN+rVV10 converged them, and any other method is a single point on those. This sort of step hasn't been checked against measurements. In a related check of 14 measured bonds of H, O, Cl and I atoms to metals, r²SCAN+rVV10 overbound by a mean 12% (28% in the four with a halogen), where RPBE erred by 5%. RPBE has no dispersion term, so can put a state that dispersion binds, as it does a large adsorbed molecule, far too high. The methods' agreement is therefore also counted without it."], "members": [{"member": "Cl", "note": "Its own record lists a doubt.", "r²SCAN+rVV10": -0.28, "rev-vdW-DF2": -0.23, "RPBE": -0.67}, {"member": "Br", "note": "Its own record lists a doubt.", "r²SCAN+rVV10": 0.01, "rev-vdW-DF2": 0.06, "RPBE": -0.36}], "agreement": {"margin": 0.03, "all methods but RPBE": {"on_each_member's_sign": {"agree": 1, "disagree": 0, "too_close_to_tell": 1}, "on_each_pair's_order": {"agree": 1, "disagree": 0}}, "all methods": {"on_each_member's_sign": {"agree": 1, "disagree": 1}, "on_each_pair's_order": {"agree": 1, "disagree": 0}}, "rev-vdW-DF2 against r²SCAN+rVV10": {"on_each_member's_sign": {"agree": 1, "disagree": 0, "too_close_to_tell": 1}, "on_each_pair's_order": {"agree": 1, "disagree": 0}, "mean_difference": 0.05, "mean_absolute_difference_as_percent_of_the_mean_size": 34.5, "mean_absolute_difference_in_changes_between_members_as_percent_of_their_mean_size": 0.0}, "RPBE against r²SCAN+rVV10": {"on_each_member's_sign": {"agree": 1, "disagree": 0, "too_close_to_tell": 1}, "on_each_pair's_order": {"agree": 1, "disagree": 0}, "mean_difference": -0.38, "mean_absolute_difference_as_percent_of_the_mean_size": 262.1, "mean_absolute_difference_in_changes_between_members_as_percent_of_their_mean_size": 6.9}}}, {"quantity": "the desorption energy of the lowest adsorbed product found, in eV", "methods_and_checks": ["Plane-wave PAW DFT on slabs in the DFT code, with no zero-point terms. A learned potential proposed the structures, r²SCAN+rVV10 converged them, and any other method is a single point on those. This sort of step hasn't been checked against measurements. In a related check of 14 measured bonds of H, O, Cl and I atoms to metals, r²SCAN+rVV10 overbound by a mean 12% (28% in the four with a halogen), where RPBE erred by 5%. RPBE has no dispersion term, so can put a state that dispersion binds, as it does a large adsorbed molecule, far too high. The methods' agreement is therefore also counted without it."], "members": [{"member": "Cl", "note": "Its own record lists a doubt.", "r²SCAN+rVV10": 3.49, "rev-vdW-DF2": 2.99, "RPBE": 2.6}, {"member": "Br", "note": "Its own record lists a doubt.", "r²SCAN+rVV10": 3.51, "rev-vdW-DF2": 3.02, "RPBE": 2.6}], "agreement": {"margin": 0.03, "all methods but RPBE": {"on_each_member's_sign": {"agree": 2, "disagree": 0}, "on_each_pair's_order": {"agree": 0, "disagree": 0, "too_close_to_tell": 1}}, "all methods": {"on_each_member's_sign": {"agree": 2, "disagree": 0}, "on_each_pair's_order": {"agree": 0, "disagree": 0, "too_close_to_tell": 1}}, "rev-vdW-DF2 against r²SCAN+rVV10": {"on_each_member's_sign": {"agree": 2, "disagree": 0}, "on_each_pair's_order": {"agree": 0, "disagree": 0, "too_close_to_tell": 1}, "mean_difference": -0.495, "mean_absolute_difference_as_percent_of_the_mean_size": 14.1, "mean_absolute_difference_in_changes_between_members_as_percent_of_their_mean_size": null}, "RPBE against r²SCAN+rVV10": {"on_each_member's_sign": {"agree": 2, "disagree": 0}, "on_each_pair's_order": {"agree": 0, "disagree": 0, "too_close_to_tell": 1}, "mean_difference": -0.9, "mean_absolute_difference_as_percent_of_the_mean_size": 25.7, "mean_absolute_difference_in_changes_between_members_as_percent_of_their_mean_size": null}}}, {"quantity": "the reaction energy, to the product in the gas, in eV", "methods_and_checks": ["Plane-wave PAW DFT on slabs in the DFT code, with no zero-point terms. A learned potential proposed the structures, r²SCAN+rVV10 converged them, and any other method is a single point on those. This sort of step hasn't been checked against measurements. In a related check of 14 measured bonds of H, O, Cl and I atoms to metals, r²SCAN+rVV10 overbound by a mean 12% (28% in the four with a halogen), where RPBE erred by 5%. RPBE has no dispersion term, so can put a state that dispersion binds, as it does a large adsorbed molecule, far too high. The methods' agreement is therefore also counted without it."], "members": [{"member": "Cl", "note": "Its own record lists a doubt.", "r²SCAN+rVV10": 3.21, "rev-vdW-DF2": 2.76, "RPBE": 1.93}, {"member": "Br", "note": "Its own record lists a doubt.", "r²SCAN+rVV10": 3.52, "rev-vdW-DF2": 3.07, "RPBE": 2.24}], "agreement": {"margin": 0.03, "all methods but RPBE": {"on_each_member's_sign": {"agree": 2, "disagree": 0}, "on_each_pair's_order": {"agree": 1, "disagree": 0}}, "all methods": {"on_each_member's_sign": {"agree": 2, "disagree": 0}, "on_each_pair's_order": {"agree": 1, "disagree": 0}}, "rev-vdW-DF2 against r²SCAN+rVV10": {"on_each_member's_sign": {"agree": 2, "disagree": 0}, "on_each_pair's_order": {"agree": 1, "disagree": 0}, "mean_difference": -0.45, "mean_absolute_difference_as_percent_of_the_mean_size": 13.4, "mean_absolute_difference_in_changes_between_members_as_percent_of_their_mean_size": 0.0}, "RPBE against r²SCAN+rVV10": {"on_each_member's_sign": {"agree": 2, "disagree": 0}, "on_each_pair's_order": {"agree": 1, "disagree": 0}, "mean_difference": -1.28, "mean_absolute_difference_as_percent_of_the_mean_size": 38.0, "mean_absolute_difference_in_changes_between_members_as_percent_of_their_mean_size": 0.0}}}]}